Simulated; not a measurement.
{"formula": "BaHgS2", "space_group": "Pmc2_1", "property": "second-order optical susceptibility", "method": {"name": "r²SCAN perturbation theory to third order, for the electrons at low frequency with the ions held, on the structure from r²SCAN+rVV10", "program": "The DFT code, with our own scripts for the figures over directions", "known_error": "In our tests on CdTe, ZnGeP₂, GaAs and ZnO, whose gaps in r²SCAN are under 1.5 eV, the largest entries were 1.2, 1.2, 1.35 and 3.2 times those measured with infrared light (ZnO's by Zu et al., arXiv:2304.14532), and a smaller entry was far rougher."}, "notes": ["The response has local fields but no excitons, and keeps r²SCAN's own gap, which is about 1.5 eV on its k-mesh, though a mesh can miss the band edges.", "d is half of χ⁽²⁾, in Voigt's notation with x, y and z along a, b and c. Symmetry, and Kleinman's at low frequency, gives the entries that aren't listed, and all change sign in the inverted crystal.", "A powder's d is Kurtz and Perry's root mean square over orientations, which ignores phase matching. The largest d is a size, without its sign.", "Miller's ratio is the powder's d over the cube of the mean linear susceptibility.", "The tests that give the known error had no compound of Hg.", "The values leave out spin–orbit coupling.", "The remaining notes are on the crystal's structure and ground state.", "The gap in r²SCAN+rVV10 is typically 20 to 30% too narrow, by our tests."], "structure": {"cell": {"a": 4.218, "b": 14.363, "c": 7.337}, "sites": [["Ba", "2a", 0, 0.1015, 0], ["Ba", "2a", 0, 0.3911, 0.3221], ["Hg", "2b", 0.5, 0.142, 0.5035], ["Hg", "2b", 0.5, 0.3523, 0.8395], ["S", "2a", 0, 0.2234, 0.6155], ["S", "2b", 0.5, 0.0159, 0.2745], ["S", "2b", 0.5, 0.262, 0.1067], ["S", "2b", 0.5, 0.4688, 0.6142]], "relaxed_in": "r²SCAN+rVV10", "starting_structure": "a measured one from the Crystallography Open Database"}, "values": {"powder_d_pm_per_V": 13.1, "largest_d_with_pump_and_harmonic_polarised_alike_pm_per_V": 21.5, "light_polarised_for_that_d": "along c", "d_pm_per_V": {"d33": -21.5, "d32": -8.64, "d31": -5.51}, "refractive_indices_for_light_polarised": {"along a": 2.453, "along b": 2.475, "along c": 2.493}, "miller_ratio_pm_per_V": 0.098}, "ground_state": {"method": "r²SCAN+rVV10", "program": "dft", "energy_above_hull_meV_per_atom": 0, "magnetic_order": "none"}, "run_times": {"this_property": ["r²SCAN DFPT Raman tensors and χ⁽²⁾ with their ground state (16 atoms, 36 k-points, 264-point k-mesh for the density and further k-points of its own for the field's response): 25 min on 16 vCPUs (Intel Xeon)."]}}